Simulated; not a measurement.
{"formula": "Rh2Ge3S3", "space_group": "R-3", "property": "refractive index and optical absorption", "method": {"name": "r²SCAN by independent particles, moved to HSE06's gap, without excitons, local fields, phonons or spin–orbit coupling", "program": "dft", "known_error": "In our tests on 54 crystals with direct gaps over 1.2 eV, it missed the refractive index measured below the gap by 3% on average, while Abbe numbers were about a quarter too high, and absorption near the edge was often only half the measured."}, "notes": ["The onsets share the error of HSE06's gap. In our tests on 13 compounds of Ru, Rh or Os without moments, to which it gave under 2.3 eV, HSE06's gap was always wider than the measured one, by 0.35 eV on average."], "caution": "Some of these results are doubtful; see the notes after them.", "values": {"refractive_index_at_long_wavelengths": 3.57, "electronic_permittivity": 12.8, "refractive_index_at_589_nm": 4.19, "refractive_index_at_589_nm_by_polarisation": {"across c": 4.21, "along c": 4.13}, "birefringence_at_long_wavelengths": 0.027, "birefringence_at_589_nm": 0.079, "abbe_number": null, "onset_of_direct_absorption_at_1_per_μm_eV": 1.41, "onset_above_band_gap_eV": 0.29, "onset_of_direct_absorption_at_10_per_μm_eV": 2.38, "direct_absorption_at_589_nm_per_μm": 6.3, "efficiency_of_an_ideal_solar_cell_0.5_μm_thick_by_direct_absorption_percent": 24.3}, "structure": {"cell": {"a": 11.743, "c": 14.449}, "sites": [["Rh", "6c", 0, 0, 0.2489], ["Rh", "18f", 0.0007, 0.4988, 0.7527], ["Ge", "18f", 0.0173, 0.1801, 0.3392], ["Ge", "18f", 0.0564, 0.599, 0.6018], ["S", "18f", 0.0259, 0.1883, 0.8339], ["S", "18f", 0.0501, 0.5959, 0.0953]], "relaxed_in": "r²SCAN", "starting_structure": "a calculated one from the Materials Project"}, "ground_state": {"method": "r²SCAN", "program": "dft", "energy_above_hull_meV_per_atom": 0, "magnetic_order": "none"}, "notes_on_the_results": {"notes": ["Every transition is moved up by 0.40 eV, which makes the least direct gap 1.37 eV, as in HSE06. The band gap in HSE06 is 1.12 eV, and without phonons nothing is absorbed between the two.", "The transition across r²SCAN's least direct gap, at Γ, is allowed: its Kane energy 2|p|²/m is 1.14 eV, as a mean over polarisations (1.7 across c and 0.00 along c). That is summed over the 2 transitions within about 0.03 eV of the lowest.", "Some polarisation reaches 1 per μm at 1.39 eV, and at 1.48 eV all of them do, a spread of 0.09 eV. By axis, it is first reached at 1.39 eV across c and 1.48 eV along c.", "Up to 8 eV, the mean ε₂, smoothed by 0.1 eV, has a peak of 19 at 3.5 eV.", "Light of 589 nm lies above the direct gap, so the index there is the real part of a complex one, which we haven't tested and which can change fast with the wavelength. The mean index rises by 0.6474 from 656 to 486 nm, for an Abbe number of 4.9, which doesn't count, since the crystal absorbs at or near those wavelengths.", "Sunlight (AM1.5G) offers 43.6 mA/cm² above the band gap of 1.12 eV, of which a film 500 nm thick on a mirror, with no reflection at its front, absorbs 32.0 by direct transitions. With only the radiative loss of a perfect absorber with that gap, a film's efficiency would be 24.3%.", "The remaining notes are on the crystal's structure and ground state.", "At its size, the gap in r²SCAN is typically 20 to 40% too narrow, by our tests, and can be under half the real one."]}, "run_times": {"this_property": ["HSE06 single point with band energies (32 atoms, 32 k-points, bands at 1 k-point): 93 s on 32 vCPUs (AMD EPYC).", "HSE06 single point (32 atoms, 32 k-points): 2.1 min on 32 vCPUs (AMD EPYC).", "r²SCAN single point with independent-particle optics (32 atoms, 54 k-points, 342 bands, k·p interpolation between the k-points): 61 s on 16 vCPUs (AMD EPYC).", "r²SCAN single point with independent-particle optics (32 atoms, 54 k-points, 1 k-point for the optics, 84 empty bands): 28 s on 16 vCPUs (AMD EPYC).", "Together these used 2.3 vCPU-hours."]}}